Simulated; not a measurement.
{"formula": "PtSb", "space_group": "P2_1/m", "property": "Mössbauer parameters", "of": {"nucleus": "121Sb"}, "method": {"name": "r²SCAN", "program": "dft", "known_error": "In our tests its isomer shifts missed 16 measured ones by 0.5 mm/s on average, and its quadrupole couplings missed 83 measured ones of various elements, three of them Sb's, by 10% in the median."}, "notes": ["The parameters are for atoms at rest. Velocities are for the γ ray of 37.13 keV. The coupling is eQVzz, for the ground level's tabulated quadrupole moment Q of −543 mb (Stone, IAEA, INDC(NDS)-0833, 2021).", "The isomer shift is against InSb, from the density at the nucleus by a straight line that is fitted to the measured shifts of 16 sites. In our tests that line put InSb itself at +0.47 mm/s, and not at zero. How well it ranks similar crystals hasn't been tested.", "Spin–orbit coupling is left out, which can move the gradients at and beside Pt and Sb. In our tests it moved some heavy elements' by next to nothing, and Bi's in Bi₂Se₃ by over half."], "structure": {"cell": {"a": 4.088, "b": 3.759, "c": 5.367, "beta": 103.93}, "sites": [["Pt", "2e", 0.1854, 0.25, 0.1872], ["Sb", "2e", 0.3189, 0.25, 0.7123]], "relaxed_in": "r²SCAN", "starting_structure": "a calculated one from the Alexandria database"}, "values": {"sites": {"Sb": {"isomer_shift_mm_per_s": -0.77, "quadrupole_coupling_mm_per_s": 2.71, "Vzz_1e21_V_per_m2": -6.17, "asymmetry": 0.52, "Vzz_axis": "towards a neighbouring Pt"}}}, "ground_state": {"method": "r²SCAN", "program": "dft", "energy_above_hull_meV_per_atom": 82, "magnetic_order": "none"}, "notes_on_the_results": {"notes": ["By Löwdin's projections, Sb's valence shell holds 1.74 s and 3.21 p electrons, of which the p orbital along the axis of Vzz holds 1.11 electrons, and the two across it 1.05 each on average. These counts move charge from anions to cations, so they compare only between sites with like neighbours, and to about 0.03 electron. In our tests an imbalance of under 0.2 electron followed the gradient poorly. In a few test crystals an s electron was worth about −19 mm/s of shift, and a p electron +1.", "The remaining notes are on the crystal's structure and ground state.", "Another structure of this formula, a measured one (COD 1538731) in space group P6_3/mmc, lies 70 meV per atom below the crystal."]}, "run_times": {"this_property": ["r²SCAN single point with electric field gradients, 2 runs (4 atoms): 11 s (4,800 k-points) and 20 s (12,474 k-points) on 16 vCPUs (AMD EPYC).", "r²SCAN single point (4 atoms, 2,574 k-points): 19 s on 16 vCPUs (Intel Xeon).", "Together these used 13 vCPU-minutes."]}}